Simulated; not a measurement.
{"formula": "CuGa2AsTe2", "space_group": "I-4m2", "property": "self-trapping of a carrier as a small polaron", "of": {"carrier": "electron"}, "method": {"name": "r²SCAN+rVV10 supercell at one k-point, searched from several distortions in PBEsol, with the carrier's self-interaction avoided by taking its energy from an orbital of the distorted, neutral cell and its forces from a run with a twentieth of it", "program": "VASP 6.6.1, with our DFT code for the permittivities", "known_error": "In 34 cases in oxides and halides, of which only three were free holes, it agreed with measurement on whether a carrier traps itself."}, "notes": ["A starting distortion around a single atom was calculated for Ga, and for no other element.", "The values leave out spin–orbit coupling.", "The remaining notes are on the crystal's structure and ground state.", "The ground state's two gaps alone don't show whether spin–orbit coupling has inverted the bands.", "r²SCAN+rVV10 puts Cu's and Ag's filled d levels too high, so such a compound's gap is typically 0.6 to 1.1 eV too narrow, and can close.", "With spin–orbit coupling a gap in r²SCAN+rVV10 is usually too narrow, unless the bands are inverted, so it needn't be nearer the real one than the gap without."], "structure": {"cell": {"a": 4.141, "c": 17.755}, "sites": [["Cu", "2a", 0, 0, 0], ["Ga", "4e", 0, 0, 0.3266], ["As", "2c", 0, 0.5, 0.25], ["Te", "4f", 0, 0.5, 0.582]], "relaxed_in": "r²SCAN+rVV10", "starting_structure": "a calculated one, made by putting other elements into a structure from the Materials Project or the Crystallography Open Database and relaxing it with the learned potential PET-OMat"}, "values": {"trapping_energy_eV": 0.0}, "ground_state": {"method": "r²SCAN+rVV10", "program": "our DFT code", "energy_above_hull_meV_per_atom": 17, "magnetic_order": "none"}, "notes_on_the_results": {"notes": ["The supercell has 54 atoms, and its images lie 12.4 Å apart. In that cell, at one mean-value k-point, away from Γ, VASP relaxed two starting distortions with PBEsol, in which none bound the electron, and then the likeliest of them with r²SCAN+rVV10. In r²SCAN+rVV10, at that k-point, the undistorted cell's lowest empty orbital is 48% on Ga, 25% on As, 20% on Te and 8% on Cu, counting only what lies within spheres about the atoms, which would miss much of it if it is s-like.", "No self-trapped electron was found. From the likeliest starting structure it spread too far to count as localised in both functionals, even when the forces that it exerts on the atoms were artificially increased. So the trapping energy is given as 0. A large polaron, wider than the cell, isn't ruled out."]}, "run_times": {"this_property": ["Our DFT code, r²SCAN single point, 2 runs (6 atoms): 8 s (64 k-points) and 9 s (243 k-points) on 4 vCPUs (AMD EPYC).", "Our DFT code, r²SCAN single point with band energies, 2 runs (6 atoms, 144 k-points): 13 s (bands at 13 k-points) and 16 s (bands at 87 k-points) on 4 vCPUs (AMD EPYC).", "Our DFT code, r²SCAN DFPT permittivity and Born charges with their ground state (6 atoms, 64 k-points): 4.2 min on 4 vCPUs (AMD EPYC).", "Our DFT code, r²SCAN DFPT Γ-point phonons with their ground state (6 atoms, 64 k-points): 18 min on 4 vCPUs (AMD EPYC).", "pydefect, finite-size charge corrections: 2 s on 4 vCPUs (AMD EPYC)."]}}